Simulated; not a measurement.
{"material": "amorphous SiO₂/largely crystalline HfO₂ with an oxide layer of 75% Sn and 25% C", "family": "dipole layers between amorphous silica and largely crystalline hafnia", "design": {"dopant": "C", "codopant": "Sn", "share": 75}, "added_cations_1e14_per_cm2": {"C": 1.81, "Sn": 5.44}, "method": "Learned potentials made this structure. NEP89 quenched the two films, and PET-MAD relaxed them, and then, with every mass set to 25 u, melted the middle of the stack at 5000 K, held it at 3200 K for 4.5 ps, cooled it to 1400 K in 9 ps and then to 100 K, and relaxed it. r²SCAN at 500 eV (PAW, Γ point, dipole correction) then relaxed it for up to 12 steps, towards 0.12 eV/Å. Atoms tagged 0 stayed where the potentials put them, and those tagged 2 moved as one body. The undoped stacks' and crystalline oxides' values were calculated beforehand in the DFT code, with the same PAW files. A threshold shift is the vacuum step of a blank, which is the same stack with a layer of HfO₂, less this stack's. In trials with C alone, no chain of bonds joined the silica to the hafnia in 12 of 16 cells. The shift of such a cell is that of two separate faces with the oxide between them, and not of a bonded gate stack. About half of the carbon was free CO₂.", "check_against_measurements": "This method missed its check: for six elements, differences between mean shifts were 0.32 V off, where 0.25 was allowed and predicting no change gives 0.44. That supports a large change's direction, and not its size. The other quantities are unchecked. No measured shift was compared for C. No measured shift was compared for Sn.", "limits": "There is no silicon channel, gate metal or fixed charge, and the layer was put at the interface by hand. The potentials have no explicit long-range electrostatics. PET-MAD's energies favour large dipoles more than r²SCAN's do, so it probably exaggerates differences between layers. The slab's free faces can set its gap. The melt's height is fixed by an assumed volume for each oxide, which the added thickness mostly repeats.", "note": "This is one small glass. Its step scatters from glass to glass by 0.6 to 1.2 V, depending on the layer, so only the mean of many is a prediction. A state's shares are as the DFT code divides it among the atoms, and another division would give other shares.", "zero_of_the_shifts": "The blank only adds HfO₂ to HfO₂, which should shift nothing, yet its vacuum step lies 0.26 ± 0.05 V from that of the stack with no layer, for an unknown cause. So the zero of these shifts is unsure by about that much, and those from the blank were mostly more negative than the measured ones. This layer's mean shift is negative from the blank and positive from the stack with no layer, so the calculation doesn't show which way it moves a threshold.", "threshold_shift_of_all_cells_V": {"mean": -0.036, "standard_error": 0.083, "cells": 109, "mean_from_the_stack_with_no_layer": 0.243}, "r2SCAN": {"vacuum_step_hafnia_less_silica_eV": -2.241, "slab_gap_eV": 3.228, "highest_filled_state_shares": {"Si": 0.01, "O": 0.95, "Hf": 0.03, "C": 0.0, "Sn": 0.01}, "lowest_empty_state_shares": {"Si": 0.01, "O": 0.61, "Hf": 0.05, "C": 0.01, "Sn": 0.33}, "threshold_shift_V": 0.446, "largest_force_left_eV_per_angstrom": 0.713, "dopants": {"C": {"effective_coordination_number": 2.49, "oxygen_bond_angstrom": 1.223, "share_of_its_oxygens_on_Si": 0.0, "share_of_its_oxygens_on_Hf": 0.4}, "Sn": {"effective_coordination_number": 4.58, "oxygen_bond_angstrom": 2.01, "share_of_its_oxygens_on_Si": 0.24, "share_of_its_oxygens_on_Hf": 0.52}}, "Si_O_Si_bridges": 45, "oxygens_on_one_Si": 6, "O_O_bonds": 0}, "structure_from_the_learned_potentials": {"cell_angstrom": [10.5, 10.5, 30.0], "elements": "Si O O Si O O Si O O O O O O O O O O O Si Si O Si O O O O Si Si O O Si O O Si Si O Si O Si Si O O O O Si Si O O O O O O O Si Si O O O Si Si Si O O Si O O O Si O O O Si O O O O Hf O O O O Hf O O O O Hf O O O O O O Hf O Hf O O Hf O O O O Hf Hf Hf Hf Hf O Hf Hf Hf Hf O Hf Hf Hf O Hf O O O O Hf O Hf O O O O O O O O O O Hf O O Hf O Hf O O C C O O O Sn O O O O O Sn O O O O O Sn Sn Sn O Sn O O", "tags": "001001101000110110010000100110111011001001111000011011011100100101110101111211211112112222121222212212221121211121221122111221112212122211222112111111111111111111111111", "positions_angstrom": [[9.808, 4.388, 6.284], [6.827, 3.411, 8.078], [9.383, 6.737, 12.506], [0.954, 9.727, 6.731], [6.502, 7.398, 5.735], [4.802, 6.778, 10.227], [2.92, 4.47, 9.438], [2.878, 5.903, 8.64], [8.585, 7.484, 10.084], [0.759, 0.532, 5.745], [5.803, 4.938, 6.287], [9.678, 7.114, 7.739], [5.03, 5.726, 12.628], [4.365, 1.034, 11.655], [9.866, 4.404, 7.898], [2.926, 8.31, 9.442], [8.405, 1.85, 12.214], [4.779, 7.23, 7.572], [6.358, 0.833, 6.719], [8.297, 1.959, 10.61], [8.28, 4.0, 5.889], [10.03, 7.358, 6.176], [0.396, 3.266, 5.791], [7.738, 0.859, 7.618], [5.981, 0.792, 13.709], [0.888, 8.255, 6.05], [6.811, 3.658, 6.481], [9.852, 6.898, 10.962], [2.251, 9.868, 11.414], [4.859, 0.7, 7.435], [10.363, 4.15, 9.413], [2.911, 7.339, 11.928], [4.454, 5.459, 18.71], [3.263, 0.778, 7.87], [5.906, 3.403, 9.414], [3.176, 4.84, 11.01], [3.914, 7.117, 8.915], [10.159, 9.804, 7.753], [4.902, 1.724, 13.008], [6.037, 6.415, 6.93], [4.265, 3.652, 8.896], [7.371, 3.256, 15.197], [6.143, 4.538, 10.553], [1.466, 3.739, 9.338], [3.962, 6.18, 11.513], [0.844, 1.93, 6.596], [7.196, 6.24, 8.089], [6.655, 10.052, 5.738], [10.175, 5.834, 5.609], [1.964, 1.851, 12.042], [10.312, 5.503, 10.303], [2.39, 1.992, 7.159], [0.589, 7.938, 10.834], [2.857, 0.828, 11.094], [7.415, 8.677, 6.132], [6.527, 3.969, 17.106], [9.303, 3.157, 10.131], [3.02, 0.993, 9.482], [9.21, 0.554, 8.265], [8.287, 7.394, 8.507], [2.112, 2.302, 13.628], [6.299, 2.237, 5.874], [8.869, 8.301, 5.488], [2.148, 8.353, 10.889], [10.222, 1.77, 7.796], [9.635, 4.738, 14.269], [6.706, 2.142, 10.161], [6.101, 4.584, 12.178], [7.6, 8.695, 7.775], [8.928, 0.628, 9.86], [2.43, 9.941, 7.399], [8.61, 5.788, 13.599], [4.204, 3.143, 19.749], [7.872, 10.352, 18.732], [6.118, 5.337, 20.84], [6.314, 8.968, 24.501], [6.089, 4.207, 19.154], [10.039, 0.757, 17.073], [2.816, 8.971, 24.503], [9.527, 2.391, 19.701], [2.933, 10.492, 16.73], [1.303, 1.383, 16.762], [0.846, 3.524, 17.043], [4.561, 6.565, 22.498], [1.893, 3.899, 13.833], [7.226, 7.084, 18.483], [4.559, 2.568, 24.075], [9.812, 6.529, 24.46], [1.063, 9.29, 22.689], [2.812, 3.716, 24.512], [6.587, 2.412, 19.946], [6.31, 1.275, 24.445], [8.053, 4.765, 19.262], [2.813, 10.405, 22.969], [1.055, 1.32, 22.49], [6.315, 10.406, 22.972], [4.558, 1.315, 22.489], [3.297, 2.674, 17.262], [9.814, 10.41, 22.975], [9.814, 8.973, 24.507], [9.969, 5.275, 20.778], [4.564, 9.288, 22.684], [8.063, 1.319, 22.493], [4.564, 7.822, 24.079], [0.841, 1.46, 20.369], [8.121, 1.065, 20.3], [1.06, 2.568, 24.08], [2.798, 4.188, 18.707], [6.307, 3.716, 24.502], [1.022, 6.872, 20.376], [8.103, 6.546, 20.339], [9.939, 4.203, 18.769], [8.065, 7.822, 24.08], [6.354, 7.846, 20.584], [6.311, 5.156, 22.978], [2.811, 5.157, 22.985], [4.425, 6.794, 20.357], [1.534, 6.307, 15.773], [1.063, 7.824, 24.084], [9.811, 1.277, 24.45], [9.697, 7.688, 20.098], [9.856, 0.149, 20.9], [2.897, 0.359, 20.796], [9.813, 5.159, 22.986], [8.066, 6.568, 22.497], [2.853, 9.523, 19.073], [4.71, 0.245, 18.743], [6.313, 0.027, 20.848], [8.063, 4.042, 22.692], [8.067, 9.29, 22.687], [2.796, 5.471, 20.764], [2.813, 6.529, 24.456], [9.492, 5.808, 17.212], [2.809, 1.274, 24.44], [1.062, 4.043, 22.697], [6.316, 6.526, 24.45], [6.309, 8.964, 18.92], [2.74, 8.09, 20.63], [4.558, 4.039, 22.687], [8.061, 2.57, 24.079], [9.81, 3.719, 24.512], [4.779, 1.382, 20.432], [1.325, 3.286, 19.701], [1.059, 6.57, 22.502], [7.546, 3.445, 16.489], [6.164, 9.004, 11.342], [4.442, 8.219, 18.774], [1.134, 5.661, 18.662], [8.638, 3.207, 17.058], [8.322, 10.346, 16.705], [6.865, 8.868, 16.805], [1.404, 8.25, 18.522], [6.111, 9.493, 10.292], [8.664, 0.159, 14.792], [6.458, 1.093, 16.535], [0.762, 4.56, 15.293], [7.809, 6.629, 14.732], [7.553, 4.904, 12.748], [9.505, 8.447, 16.646], [1.524, 0.611, 18.754], [6.205, 8.507, 12.386], [0.497, 7.184, 17.18], [4.556, 1.13, 16.838], [7.714, 1.624, 14.026], [3.668, 1.924, 14.052], [7.957, 7.134, 16.611], [1.2, 1.604, 14.762], [5.623, 3.152, 12.75]]}, "structure_after_r2SCAN": {"cell_angstrom": [10.5, 10.5, 30.0], "elements": "Si O O Si O O Si O O O O O O O O O O O Si Si O Si O O O O Si Si O O Si O O Si Si O Si O Si Si O O O O Si Si O O O O O O O Si Si O O O Si Si Si O O Si O O O Si O O O Si O O O O Hf O O O O Hf O O O O Hf O O O O O O Hf O Hf O O Hf O O O O Hf Hf Hf Hf Hf O Hf Hf Hf Hf O Hf Hf Hf O Hf O O O O Hf O Hf O O O O O O O O O O Hf O O Hf O Hf O O C C O O O Sn O O O O O Sn O O O O O Sn Sn Sn O Sn O O", "tags": "001001101000110110010000100110111011001001111000011011011100100101110101111211211112112222121222212212221121211121221122111221112212122211222112111111111111111111111111", "positions_angstrom": [[9.808, 4.388, 6.284], [6.827, 3.411, 8.078], [9.527, 6.907, 12.43], [0.954, 9.727, 6.731], [6.502, 7.398, 5.735], [4.817, 6.784, 10.218], [2.92, 4.469, 9.438], [2.878, 5.903, 8.64], [8.615, 7.543, 10.067], [0.759, 0.532, 5.745], [5.803, 4.938, 6.287], [9.678, 7.114, 7.739], [5.11, 5.728, 12.594], [4.531, 1.002, 11.716], [9.866, 4.404, 7.898], [2.981, 8.342, 9.43], [8.321, 1.727, 12.174], [4.779, 7.23, 7.572], [6.358, 0.833, 6.719], [8.284, 1.95, 10.586], [8.28, 4.0, 5.889], [10.03, 7.358, 6.176], [0.396, 3.266, 5.791], [7.738, 0.859, 7.618], [5.925, 1.005, 14.036], [0.888, 8.255, 6.05], [6.811, 3.658, 6.481], [9.933, 6.986, 10.874], [2.431, 9.858, 11.462], [4.859, 0.7, 7.435], [10.358, 4.162, 9.416], [2.935, 7.314, 11.916], [5.281, 5.398, 18.347], [3.263, 0.778, 7.87], [5.901, 3.409, 9.392], [3.222, 4.827, 11.005], [3.914, 7.117, 8.915], [10.159, 9.804, 7.753], [5.004, 1.868, 12.994], [6.037, 6.415, 6.93], [4.265, 3.652, 8.896], [7.978, 3.274, 14.854], [6.17, 4.584, 10.472], [1.462, 3.749, 9.35], [4.003, 6.167, 11.506], [0.844, 1.93, 6.596], [7.196, 6.24, 8.089], [6.655, 10.052, 5.738], [10.175, 5.834, 5.609], [2.102, 1.896, 11.811], [10.323, 5.549, 10.264], [2.39, 1.992, 7.159], [0.666, 8.021, 10.724], [3.04, 0.794, 11.068], [7.415, 8.677, 6.132], [7.305, 4.05, 16.782], [9.304, 3.169, 10.162], [3.161, 0.959, 9.476], [9.21, 0.554, 8.265], [8.287, 7.394, 8.507], [2.164, 2.408, 13.355], [6.299, 2.237, 5.874], [8.869, 8.301, 5.488], [2.228, 8.372, 10.882], [10.222, 1.77, 7.796], [9.844, 4.88, 14.074], [6.692, 2.151, 10.143], [6.227, 4.649, 12.087], [7.6, 8.695, 7.775], [8.929, 0.624, 9.853], [2.43, 9.941, 7.399], [8.777, 5.848, 13.406], [5.033, 3.062, 19.35], [8.706, 10.292, 18.376], [6.955, 5.262, 20.464], [7.158, 8.862, 24.099], [6.909, 4.134, 18.814], [10.852, 0.604, 16.786], [3.66, 8.864, 24.101], [10.369, 2.317, 19.305], [3.662, 10.485, 16.22], [2.042, 1.367, 16.349], [1.536, 3.464, 16.707], [5.404, 6.459, 22.097], [1.81, 3.963, 13.48], [8.016, 7.019, 18.171], [5.403, 2.461, 23.673], [10.656, 6.423, 24.058], [1.906, 9.183, 22.288], [3.656, 3.609, 24.11], [7.415, 2.339, 19.597], [7.154, 1.168, 24.044], [8.886, 4.691, 18.92], [3.657, 10.298, 22.567], [1.899, 1.213, 22.088], [7.158, 10.299, 22.571], [5.402, 1.208, 22.087], [4.099, 2.638, 16.873], [10.658, 10.303, 22.574], [10.658, 8.866, 24.106], [10.825, 5.187, 20.396], [5.407, 9.181, 22.282], [8.907, 1.212, 22.092], [5.408, 7.715, 23.677], [1.693, 1.39, 19.971], [8.967, 0.999, 19.918], [1.904, 2.461, 23.678], [3.635, 4.122, 18.309], [7.151, 3.61, 24.1], [1.866, 6.792, 19.996], [8.927, 6.48, 19.969], [10.78, 4.131, 18.452], [8.909, 7.715, 23.678], [7.166, 7.776, 20.248], [7.155, 5.049, 22.577], [3.655, 5.05, 22.583], [5.255, 6.73, 19.971], [2.094, 6.252, 15.317], [1.907, 7.717, 23.683], [10.654, 1.17, 24.048], [10.54, 7.594, 19.69], [10.702, 0.081, 20.5], [3.733, 0.266, 20.398], [10.656, 5.053, 22.584], [8.91, 6.461, 22.096], [3.663, 9.461, 18.673], [5.496, 0.212, 18.291], [7.132, -0.064, 20.43], [8.907, 3.935, 22.291], [8.91, 9.184, 22.285], [3.626, 5.388, 20.381], [3.657, 6.422, 24.054], [10.289, 5.73, 16.808], [3.652, 1.168, 24.039], [1.906, 3.936, 22.296], [7.16, 6.419, 24.048], [7.102, 8.94, 18.601], [3.554, 8.013, 20.232], [5.402, 3.932, 22.286], [8.905, 2.463, 23.678], [10.654, 3.612, 24.11], [5.605, 1.301, 20.017], [2.166, 3.228, 19.332], [1.902, 6.464, 22.1], [8.258, 3.488, 16.108], [6.357, 9.081, 11.236], [5.264, 8.169, 18.413], [1.973, 5.628, 18.261], [9.383, 3.216, 16.594], [9.173, 10.206, 16.372], [7.627, 8.846, 16.535], [2.203, 8.245, 18.115], [6.147, 9.497, 10.172], [9.146, 0.018, 14.446], [7.262, 1.091, 16.197], [0.955, 4.637, 15.102], [7.949, 6.599, 14.59], [7.709, 5.037, 12.513], [10.228, 8.341, 16.244], [2.381, 0.582, 18.352], [6.555, 8.674, 12.308], [1.282, 7.168, 16.816], [5.304, 1.067, 16.318], [7.924, 1.428, 14.05], [3.72, 2.248, 13.883], [8.648, 7.066, 16.315], [1.389, 1.562, 14.478], [5.846, 3.192, 12.672]]}, "run_times": ["melt and quench of 2 cells with the learned potential PET-MAD, 64 runs (168 atoms): 2,251 to 5,944 s each on 4 vCPUs (AMD EPYC, Intel Xeon).", "r²SCAN relaxation, 119 runs (168 atoms): 182 to 920 s each on 16 vCPUs (AMD EPYC, Intel Xeon).", "HSE06 single point, 4 runs (168 atoms): 528 to 928 s each on 16 vCPUs (AMD EPYC, Intel Xeon)."]}